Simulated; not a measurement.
{"series": "Loss of H from MH2 as a radical, in the gas", "what_changes": "the central atom, M", "about": "These values are gathered from the members' own records, and the series may have further members that aren't given here. A pair of members is compared in the methods that have both. The methods disagree on it if two put it in opposite orders, each by more than any stated margin, and it's otherwise too close to tell if one is within that margin. Signs are counted likewise. A percentage is null where the mean size is within the margin. Agreement between methods doesn't show that they're right.", "quantities": [{"quantity": "the reaction's enthalpy at 298 K, in kJ/mol", "methods_and_checks": [{"for": ["BeH2", "MgH2", "CaH2", "SrH2", "BaH2", "ZnH2", "CdH2", "BH2", "AlH2", "GaH2", "InH2", "CH2", "SiH2", "GeH2", "SnH2", "PbH2", "PH2", "AsH2", "SbH2", "BiH2", "SH2", "SeH2"], "about": "Single points, in Gaussian bases, on PBE0-D3(BJ) structures, with shared vibrational and spin–orbit terms. CCSD(T) is in a triple-zeta basis, with MP2's correction to quadruple zeta. A member may never have been made. The check that follows covers only the members that are marked as within it. On 36 measured main-group bond enthalpies (nearly all to H, halogens or alkyls, and none of them to Ga or In), ωB97M-V is off by a mean of 10 kJ/mol (3.1%), and passes the marks that were set beforehand."}, {"for": ["TiH2", "ZrH2", "HfH2", "TaH2"], "about": "Single points, in Gaussian bases, on PBE0-D3(BJ) structures, with shared vibrational and spin–orbit terms. CCSD(T) is in a triple-zeta basis, with MP2's correction to quadruple zeta. A member may never have been made. The check that follows covers only the members that are marked as within it. On 30 measured transition metals' bond enthalpies (nearly all to F, Cl or methyl, and none of them to Zr or Hf), ωB97M-V is off by a mean of 18 kJ/mol (4.8%), and passes the marks that were set beforehand."}], "members": [{"member": "BeH2", "ωB97M-V": 405.5, "PBE0-D3(BJ)": 371.7, "r²SCAN-D4": 372.7, "ωB97M(2)": 389.8, "CCSD(T)": 393.0}, {"member": "MgH2", "ωB97M-V": 302.2, "PBE0-D3(BJ)": 275.4, "r²SCAN-D4": 280.9, "ωB97M(2)": 291.0, "CCSD(T)": 296.5}, {"member": "CaH2", "ωB97M-V": 264.6, "PBE0-D3(BJ)": 237.8, "r²SCAN-D4": 246.8, "ωB97M(2)": 244.0, "CCSD(T)": 253.7}, {"member": "SrH2", "ωB97M-V": 247.5, "PBE0-D3(BJ)": 223.9, "r²SCAN-D4": 231.9, "ωB97M(2)": 227.1, "CCSD(T)": 236.1}, {"member": "BaH2", "ωB97M-V": 251.7, "PBE0-D3(BJ)": 231.2, "r²SCAN-D4": 239.8, "ωB97M(2)": 231.4, "CCSD(T)": 236.8}, {"member": "TiH2", "note": "CCSD(T) is unsure for TiH, whose T1 diagnostic is 0.052.", "ωB97M-V": 269.5, "PBE0-D3(BJ)": 250.0, "r²SCAN-D4": 254.7, "ωB97M(2)": 264.9, "CCSD(T)": 277.0}, {"member": "ZrH2", "note": "In ωB97M-V the broken-symmetry singlet (a mixture of spins, with ⟨S²⟩ = 0.84 in ωB97M-V) of ZrH2 is only 9 kJ/mol higher, which is too little to be sure of its spin. ZrH has a degenerate ground state, whose spin–orbit lowering (about 6 kJ/mol to first order) is treated only roughly, and may be missed in part or wholly. Every method shares that error. In ωB97M-V the broken-symmetry doublet (a mixture of spins, with ⟨S²⟩ = 1.22 in ωB97M-V) of ZrH is only 7 kJ/mol higher, which is too little to be sure of its spin.", "ωB97M-V": 301.6, "PBE0-D3(BJ)": 283.5, "r²SCAN-D4": 284.0, "ωB97M(2)": 299.8, "CCSD(T)": 304.7}, {"member": "HfH2", "note": "In ωB97M-V, HfH2 is a mixture of spins (⟨S²⟩ is 0.37, against 0.00 for a pure singlet), and its energy isn't corrected for that. HfH has a degenerate ground state, whose spin–orbit lowering (about 17 kJ/mol to first order) is treated only roughly, and may be missed in part or wholly. Every method shares that error.", "ωB97M-V": 294.0, "PBE0-D3(BJ)": 293.8, "r²SCAN-D4": 301.8, "ωB97M(2)": 293.5, "CCSD(T)": 296.3}, {"member": "TaH2", "note": "TaH has a degenerate ground state, whose spin–orbit lowering (about 31 kJ/mol to first order) is treated only roughly, and may be missed in part or wholly. Every method shares that error. The methods disagree on the spin of TaH: the quintet is lower in PBE0-D3(BJ) and r²SCAN-D4. Every value is for the triplet. The DFT code warned of TaH2 in CCSD(T) (reference not lowest), so that method's value is less sure.", "ωB97M-V": 294.0, "PBE0-D3(BJ)": 308.9, "r²SCAN-D4": 309.8, "ωB97M(2)": 302.3, "CCSD(T)": 288.6}, {"member": "ZnH2", "note": "It's within the check.", "ωB97M-V": 333.4, "PBE0-D3(BJ)": 315.1, "r²SCAN-D4": 322.6, "ωB97M(2)": 332.9, "CCSD(T)": 339.8}, {"member": "CdH2", "note": "It's within the check.", "ωB97M-V": 308.3, "PBE0-D3(BJ)": 288.5, "r²SCAN-D4": 292.0, "ωB97M(2)": 300.8, "CCSD(T)": 303.3}, {"member": "BH2", "note": "The DFT code warned of BH in r²SCAN-D4 (unstable start), so that method's value is less sure.", "ωB97M-V": 340.8, "PBE0-D3(BJ)": 363.5, "r²SCAN-D4": 375.6, "ωB97M(2)": 349.2, "CCSD(T)": 332.0}, {"member": "AlH2", "ωB97M-V": 192.3, "PBE0-D3(BJ)": 210.3, "r²SCAN-D4": 230.5, "ωB97M(2)": 198.2, "CCSD(T)": 200.2}, {"member": "GaH2", "ωB97M-V": 164.1, "PBE0-D3(BJ)": 168.3, "r²SCAN-D4": 185.1, "ωB97M(2)": 166.7, "CCSD(T)": 158.3}, {"member": "InH2", "ωB97M-V": 147.4, "PBE0-D3(BJ)": 144.1, "r²SCAN-D4": 158.0, "ωB97M(2)": 143.4, "CCSD(T)": 133.7}, {"member": "CH2", "note": "It's within the check. The DFT code warned of CH in r²SCAN-D4 (unstable start), so that method's value is less sure.", "ωB97M-V": 421.7, "PBE0-D3(BJ)": 440.2, "r²SCAN-D4": 453.2, "ωB97M(2)": 427.5, "CCSD(T)": 417.8}, {"member": "SiH2", "note": "It's within the check.", "ωB97M-V": 324.1, "PBE0-D3(BJ)": 305.2, "r²SCAN-D4": 309.8, "ωB97M(2)": 321.6, "CCSD(T)": 318.8}, {"member": "GeH2", "note": "It's within the check.", "ωB97M-V": 286.2, "PBE0-D3(BJ)": 277.9, "r²SCAN-D4": 281.8, "ωB97M(2)": 288.3, "CCSD(T)": 288.0}, {"member": "SnH2", "note": "It's within the check. SnH has a degenerate ground state, whose spin–orbit lowering (about 13 kJ/mol to first order) is treated only roughly, and may be missed in part or wholly. Every method shares that error.", "ωB97M-V": 252.6, "PBE0-D3(BJ)": 244.2, "r²SCAN-D4": 247.1, "ωB97M(2)": 252.7, "CCSD(T)": 252.9}, {"member": "PbH2", "note": "It's within the check. PbH has a degenerate ground state, whose spin–orbit lowering (about 39 kJ/mol to first order) is treated only roughly, and may be missed in part or wholly. Every method shares that error.", "ωB97M-V": 209.8, "PBE0-D3(BJ)": 202.7, "r²SCAN-D4": 205.2, "ωB97M(2)": 208.1, "CCSD(T)": 210.3}, {"member": "PH2", "note": "It's within the check.", "ωB97M-V": 326.2, "PBE0-D3(BJ)": 315.6, "r²SCAN-D4": 320.7, "ωB97M(2)": 320.6, "CCSD(T)": 318.2}, {"member": "AsH2", "note": "It's within the check.", "ωB97M-V": 289.8, "PBE0-D3(BJ)": 284.8, "r²SCAN-D4": 290.5, "ωB97M(2)": 291.0, "CCSD(T)": 287.8}, {"member": "SbH2", "note": "It's within the check.", "ωB97M-V": 260.1, "PBE0-D3(BJ)": 254.0, "r²SCAN-D4": 257.3, "ωB97M(2)": 259.9, "CCSD(T)": 257.2}, {"member": "BiH2", "note": "BiH has a degenerate ground state, whose spin–orbit lowering (about 30 kJ/mol to first order) is treated only roughly, and may be missed in part or wholly. Every method shares that error.", "ωB97M-V": 205.5, "PBE0-D3(BJ)": 199.9, "r²SCAN-D4": 201.8, "ωB97M(2)": 204.0, "CCSD(T)": 203.4}, {"member": "SH2", "ωB97M-V": 381.2, "PBE0-D3(BJ)": 370.6, "r²SCAN-D4": 372.2, "ωB97M(2)": 380.5, "CCSD(T)": 377.7}, {"member": "SeH2", "note": "It's within the check.", "ωB97M-V": 322.4, "PBE0-D3(BJ)": 319.9, "r²SCAN-D4": 323.8, "ωB97M(2)": 328.3, "CCSD(T)": 328.1}], "agreement": {"margin": 4.0, "all methods": {"on_each_member's_sign": {"agree": 26, "disagree": 0}, "on_each_pair's_order": {"agree": 287, "disagree": 15, "too_close_to_tell": 23}}, "PBE0-D3(BJ) against ωB97M-V": {"on_each_member's_sign": {"agree": 26, "disagree": 0}, "on_each_pair's_order": {"agree": 298, "disagree": 12, "too_close_to_tell": 15}, "mean_difference": -8.29, "mean_absolute_difference_as_percent_of_the_mean_size": 5.0, "mean_absolute_difference_in_changes_between_members_as_percent_of_their_mean_size": 22.1}, "r²SCAN-D4 against ωB97M-V": {"on_each_member's_sign": {"agree": 26, "disagree": 0}, "on_each_pair's_order": {"agree": 294, "disagree": 11, "too_close_to_tell": 20}, "mean_difference": -1.8, "mean_absolute_difference_as_percent_of_the_mean_size": 5.0, "mean_absolute_difference_in_changes_between_members_as_percent_of_their_mean_size": 25.9}, "ωB97M(2) against ωB97M-V": {"on_each_member's_sign": {"agree": 26, "disagree": 0}, "on_each_pair's_order": {"agree": 308, "disagree": 3, "too_close_to_tell": 14}, "mean_difference": -3.04, "mean_absolute_difference_as_percent_of_the_mean_size": 2.2, "mean_absolute_difference_in_changes_between_members_as_percent_of_their_mean_size": 12.1}, "CCSD(T) against ωB97M-V": {"on_each_member's_sign": {"agree": 26, "disagree": 0}, "on_each_pair's_order": {"agree": 308, "disagree": 1, "too_close_to_tell": 16}, "mean_difference": -3.32, "mean_absolute_difference_as_percent_of_the_mean_size": 2.1, "mean_absolute_difference_in_changes_between_members_as_percent_of_their_mean_size": 10.0}}}, {"quantity": "the length of the bond that breaks, in Å", "methods_and_checks": ["Relaxed in PBE0-D3(BJ), in the DFT code. On 33 measured gas-phase bond lengths, PBE0-D3(BJ) is off by a mean of 0.009 Å (0.5%), and passes the marks that were set beforehand."], "members": [{"member": "BeH2", "PBE0-D3(BJ)": 1.338}, {"member": "MgH2", "PBE0-D3(BJ)": 1.705}, {"member": "CaH2", "PBE0-D3(BJ)": 2.018}, {"member": "SrH2", "PBE0-D3(BJ)": 2.156}, {"member": "BaH2", "PBE0-D3(BJ)": 2.258}, {"member": "TiH2", "PBE0-D3(BJ)": 1.757}, {"member": "ZrH2", "PBE0-D3(BJ)": 1.859}, {"member": "HfH2", "PBE0-D3(BJ)": 1.829}, {"member": "TaH2", "PBE0-D3(BJ)": 1.781}, {"member": "ZnH2", "PBE0-D3(BJ)": 1.527}, {"member": "CdH2", "PBE0-D3(BJ)": 1.678}, {"member": "BH2", "PBE0-D3(BJ)": 1.191}, {"member": "AlH2", "PBE0-D3(BJ)": 1.601}, {"member": "GaH2", "PBE0-D3(BJ)": 1.58}, {"member": "InH2", "PBE0-D3(BJ)": 1.758}, {"member": "CH2", "PBE0-D3(BJ)": 1.078}, {"member": "SiH2", "PBE0-D3(BJ)": 1.525}, {"member": "GeH2", "PBE0-D3(BJ)": 1.589}, {"member": "SnH2", "PBE0-D3(BJ)": 1.774}, {"member": "PbH2", "PBE0-D3(BJ)": 1.84}, {"member": "PH2", "PBE0-D3(BJ)": 1.423}, {"member": "AsH2", "PBE0-D3(BJ)": 1.523}, {"member": "SbH2", "PBE0-D3(BJ)": 1.712}, {"member": "BiH2", "PBE0-D3(BJ)": 1.788}, {"member": "SH2", "PBE0-D3(BJ)": 1.341}, {"member": "SeH2", "PBE0-D3(BJ)": 1.464}]}]}